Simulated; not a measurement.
{"formula": "Ca2ScGaS5", "space_group": "Cmc2_1", "property": "Raman spectrum", "method": {"name": "harmonic modes at Γ, from force constants, Born charges and Raman tensors by perturbation theory in r²SCAN, with Placzek's formula for a powder's areas at 532 nm and 300 K, off resonance", "program": "The DFT code, with our own scripts for the modes, their symmetries and their areas", "known_error": "In our tests on 40 insulators, half of 110 measured Raman lines were met within 1.4%, and nine in ten within 7%; the line of largest area was the one that is measured strongest in 8 of 10 crystals (whose spectra we took from memory), and no efficiency was set against a measured one."}, "notes": ["Strongest means of largest area. Widths aren't calculated, and a narrow line may stand taller.", "Only a few kinds of bond are examined in naming a mode's motion, so it may also stretch others.", "Polar modes are given at their transverse frequencies, with only the Raman area that is scattered within about 15 cm⁻¹ of those. Their longitudinal and oblique waves scatter at other frequencies, and are left out of the lines, the total and the shares.", "Stability away from Γ wasn't calculated.", "The remaining notes are on the crystal's structure and ground state.", "The gap in r²SCAN is typically 20 to 30% too narrow, by our tests."], "caution": "Some of these results are doubtful; see the notes after them.", "values": {"lines_allowed_by_symmetry": 51, "strongest_line_cm-1": 331, "strongest_line_percent_of_area": 20, "strongest_line_efficiency_1e-9_per_cm_per_sr": 470, "total_efficiency_1e-9_per_cm_per_sr": 2300, "lines": [{"frequency_cm-1": 66, "symmetry": "A1", "area_percent_of_strongest": 1, "kinetic_energy_and_motion": "S 42%, Ga 26%, Ca 17%"}, {"frequency_cm-1": 71, "symmetry": "A2", "area_percent_of_strongest": 2, "kinetic_energy_and_motion": "S 41%, Ga 24%, Sc 22%"}, {"frequency_cm-1": 80, "symmetry": "A1", "area_percent_of_strongest": 21, "kinetic_energy_and_motion": "Ca 34%, Ga 32%, S 32%"}, {"frequency_cm-1": 83, "symmetry": "B2", "area_percent_of_strongest": 3, "kinetic_energy_and_motion": "Ca 73%, S 16%"}, {"frequency_cm-1": 92, "symmetry": "A1", "area_percent_of_strongest": 14, "kinetic_energy_and_motion": "Ca 52%, S 23%"}, {"frequency_cm-1": 93, "symmetry": "A2", "area_percent_of_strongest": 10, "kinetic_energy_and_motion": "Ga 34%, S 33%, Ca 32%"}, {"frequency_cm-1": 100, "symmetry": "B1", "area_percent_of_strongest": 20, "kinetic_energy_and_motion": "Ca 38%, S 31%, Ga 28%"}, {"frequency_cm-1": 105, "symmetry": "B2", "area_percent_of_strongest": 3, "kinetic_energy_and_motion": "S 42%, Sc 23%, Ga 19%"}, {"frequency_cm-1": 107, "symmetry": "B1", "area_percent_of_strongest": "<1", "kinetic_energy_and_motion": "S 46%, Sc 28%, Ga 24%"}, {"frequency_cm-1": 111, "symmetry": "B2", "area_percent_of_strongest": 6, "kinetic_energy_and_motion": "Ga 42%, S 38%"}, {"frequency_cm-1": 111, "symmetry": "A2", "area_percent_of_strongest": "<1", "kinetic_energy_and_motion": "Ca 68%, S 28%"}, {"frequency_cm-1": 115, "symmetry": "A1", "area_percent_of_strongest": 2, "kinetic_energy_and_motion": "Ca 46%, S 44%"}, {"frequency_cm-1": 127, "symmetry": "A2", "area_percent_of_strongest": "<1", "kinetic_energy_and_motion": "S 33%, Sc 29%, Ca 20%"}, {"frequency_cm-1": 131, "symmetry": "B2", "area_percent_of_strongest": 2, "kinetic_energy_and_motion": "Ca 46%, Ga 25%, S 24%"}, {"frequency_cm-1": 138, "symmetry": "B2", "area_percent_of_strongest": "<1", "kinetic_energy_and_motion": "Ca 49%, S 43%"}, {"frequency_cm-1": 138, "symmetry": "B1", "area_percent_of_strongest": 2, "kinetic_energy_and_motion": "Ca 90%"}, {"frequency_cm-1": 142, "symmetry": "A1", "area_percent_of_strongest": 2, "kinetic_energy_and_motion": "S 46%, Ga 20%, Ca 18%"}, {"frequency_cm-1": 157, "symmetry": "B2", "area_percent_of_strongest": 3, "kinetic_energy_and_motion": "Ca 52%, S 22%, Sc 16%"}, {"frequency_cm-1": 163, "symmetry": "A1", "area_percent_of_strongest": 3, "kinetic_energy_and_motion": "Ca 66%, S 27%"}, {"frequency_cm-1": 170, "symmetry": "B1", "area_percent_of_strongest": 12, "kinetic_energy_and_motion": "S 76%"}, {"frequency_cm-1": 173, "symmetry": "A2", "area_percent_of_strongest": 20, "kinetic_energy_and_motion": "S 76%, Ca 20%"}, {"frequency_cm-1": 187, "symmetry": "A1", "area_percent_of_strongest": 11, "kinetic_energy_and_motion": "Ca 64%, S 31%"}, {"frequency_cm-1": 190, "symmetry": "A2", "area_percent_of_strongest": 7, "kinetic_energy_and_motion": "S 70%, Ca 17%"}, {"frequency_cm-1": 191, "symmetry": "B1", "area_percent_of_strongest": 2, "kinetic_energy_and_motion": "S 70%, Sc 29%"}, {"frequency_cm-1": 194, "symmetry": "B2", "area_percent_of_strongest": 5, "kinetic_energy_and_motion": "S 85%"}, {"frequency_cm-1": 197, "symmetry": "A1", "area_percent_of_strongest": 8, "kinetic_energy_and_motion": "S 72%, Ca 16%"}, {"frequency_cm-1": 201, "symmetry": "B2", "area_percent_of_strongest": 1, "kinetic_energy_and_motion": "S 61%, Ca 35%"}, {"frequency_cm-1": 204, "symmetry": "A1", "area_percent_of_strongest": 1, "kinetic_energy_and_motion": "S 69%, Ca 23%"}, {"frequency_cm-1": 207, "symmetry": "A2", "area_percent_of_strongest": 6, "kinetic_energy_and_motion": "S 69%, Ca 25%"}, {"frequency_cm-1": 210, "symmetry": "B1", "area_percent_of_strongest": 1, "kinetic_energy_and_motion": "S 70%, Ca 30%"}, {"frequency_cm-1": 219, "symmetry": "B2", "area_percent_of_strongest": 3, "kinetic_energy_and_motion": "S 56%, Ca 38%"}, {"frequency_cm-1": 223, "symmetry": "B2", "area_percent_of_strongest": 2, "kinetic_energy_and_motion": "S 71%, Sc 24%"}, {"frequency_cm-1": 229, "symmetry": "A1", "area_percent_of_strongest": 12, "kinetic_energy_and_motion": "S 71%, Ca 21%"}, {"frequency_cm-1": 241, "symmetry": "B1", "area_percent_of_strongest": 2, "kinetic_energy_and_motion": "S 75%, Sc 21%"}, {"frequency_cm-1": 243, "symmetry": "A2", "area_percent_of_strongest": 10, "kinetic_energy_and_motion": "S 72%, Sc 24%"}, {"frequency_cm-1": 245, "symmetry": "B2", "area_percent_of_strongest": 5, "kinetic_energy_and_motion": "S 67%, Ca 26%"}, {"frequency_cm-1": 252, "symmetry": "A1", "area_percent_of_strongest": 5, "kinetic_energy_and_motion": "S 73%, Sc 22%"}, {"frequency_cm-1": 284, "symmetry": "A1", "area_percent_of_strongest": 22, "kinetic_energy_and_motion": "S 71%, Sc 19%"}, {"frequency_cm-1": 291, "symmetry": "B2", "area_percent_of_strongest": 3, "kinetic_energy_and_motion": "S 69%, Sc 16%; stretches Ga–S"}, {"frequency_cm-1": 303, "symmetry": "A1", "area_percent_of_strongest": 5, "kinetic_energy_and_motion": "S 63%, Sc 34%"}, {"frequency_cm-1": 303, "symmetry": "B2", "area_percent_of_strongest": 3, "kinetic_energy_and_motion": "S 84%"}, {"frequency_cm-1": 322, "symmetry": "B2", "area_percent_of_strongest": 7, "kinetic_energy_and_motion": "S 69%, Sc 27%"}, {"frequency_cm-1": 324, "symmetry": "A1", "area_percent_of_strongest": 39, "kinetic_energy_and_motion": "S 71%, Sc 27%"}, {"frequency_cm-1": 325, "symmetry": "B2", "area_percent_of_strongest": 8, "kinetic_energy_and_motion": "S 91%"}, {"frequency_cm-1": 327, "symmetry": "B1", "area_percent_of_strongest": 20, "kinetic_energy_and_motion": "S 76%, Ga 24%; stretches Ga–S"}, {"frequency_cm-1": 328, "symmetry": "A2", "area_percent_of_strongest": 3, "kinetic_energy_and_motion": "S 78%, Ga 22%; stretches Ga–S"}, {"frequency_cm-1": 331, "symmetry": "A1", "area_percent_of_strongest": 100, "kinetic_energy_and_motion": "S 84%; stretches Ga–S"}, {"frequency_cm-1": 336, "symmetry": "A1", "area_percent_of_strongest": 8, "kinetic_energy_and_motion": "S 69%, Ga 21%; stretches Ga–S"}, {"frequency_cm-1": 367, "symmetry": "B2", "area_percent_of_strongest": 12, "kinetic_energy_and_motion": "S 53%, Sc 36%"}, {"frequency_cm-1": 400, "symmetry": "A1", "area_percent_of_strongest": 42, "kinetic_energy_and_motion": "S 68%, Ga 31%; stretches Ga–S"}, {"frequency_cm-1": 422, "symmetry": "B2", "area_percent_of_strongest": 12, "kinetic_energy_and_motion": "S 66%, Ga 32%; stretches Ga–S"}], "optical_modes_by_where_symmetry_allows_them": {"Raman": "9A2", "Raman and infrared": "17A1 + 8B1 + 17B2"}, "mean_electronic_permittivity": 5.76}, "structure": {"cell": {"a": 3.762, "b": 16.899, "c": 11.946}, "sites": [["Ca", "4a", 0, 0.1141, 0], ["Ca", "4a", 0, 0.1299, 0.3563], ["Sc", "4a", 0, 0.2108, 0.6486], ["Ga", "4a", 0, 0.4425, 0.2409], ["S", "4a", 0, 0.0482, 0.6309], ["S", "4a", 0, 0.289, 0.0045], ["S", "4a", 0, 0.3119, 0.3007], ["S", "4a", 0, 0.3567, 0.6725], ["S", "4a", 0, 0.497, 0.9045]], "relaxed_in": "r²SCAN", "starting_structure": "a calculated one from the Alexandria database"}, "ground_state": {"method": "r²SCAN", "program": "dft", "energy_above_hull_meV_per_atom": 31, "magnetic_order": "none"}, "notes_on_the_results": {"notes": ["In the vibration at 331 cm⁻¹, with the largest move of an atom taken as 0.1 Å, the first-order changes of length include 0.00 to +0.07 Å for Ga–S (2.21 to 2.32 Å long, and changing most at 2.30), −0.02 to +0.04 Å for Sc–S (2.48 to 2.75 Å long, and changing most at 2.75) and −0.07 to +0.02 Å for Ca–S (2.83 to 3.28 Å long, and changing most at 3.16).", "For the three strongest lines, the sites with at least 15% of the kinetic energy are: S1 (53%) and S3 (21%) in the A1 line at 331 cm⁻¹; S5 (66%) and Ga (31%) in the A1 line at 400 cm⁻¹; S4 (52%) and Sc (27%) in the A1 line at 324 cm⁻¹. An element's sites are numbered in the structure's order.", "With a least direct gap of only 2.25 eV in r²SCAN, the Raman strengths are rough, and in our test a gap of 1.2 eV gave ZnO the wrong strongest line. They grow fast as a gap narrows, so any error in the gap shows in them, and a laser of 2.33 eV that is near the real gap, or above it, gives other strengths, by resonance."]}, "run_times": {"this_property": ["r²SCAN DFPT Γ-point phonons, permittivity and Born charges with their ground state (18 atoms, 81 k-points, further k-points of its own for the field's response): 93 s on 16 vCPUs (AMD EPYC).", "r²SCAN DFPT Raman tensors and χ⁽²⁾ with their ground state (18 atoms, 24 k-points, 162-point k-mesh for the density and further k-points of its own for the field's response): 13 min on 16 vCPUs (Intel Xeon).", "Together these used 3.8 vCPU-hours."]}}